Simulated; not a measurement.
{"formula": "Mn2O3", "space_group": "Pbca", "property": "effective masses", "method": {"name": "r²SCAN+U without spin–orbit coupling or phonons, as the bare bands' conductivity masses, averaged over each edge's carriers at 300 K", "program": "The DFT code and BoltzTraP2 26.3.1"}, "notes": ["A carrier's mass is the harmonic mean over directions.", "The distance to the next band is the least at one k-point, among the states within 0.1 eV of the edge.", "A density-of-states mass is that of one band with both spins which would hold as many carriers.", "The moments are held in their order, which a real crystal may have lost at 300 K. Another order, even of nearly the same energy, can halve or double a heavy mass.", "These masses can depend strongly on the U, and with the same U two codes differed by a quarter in one of our tests. Real carriers in such a crystal may hop as small polarons, which are left out.", "The remaining notes are on the crystal's structure and ground state.", "In our tests on oxides, the gap in r²SCAN with a U missed measured ones by 0.5 eV on average, and was about as often too wide as too narrow.", "r²SCAN+U can choose the wrong magnetic order, or give one to a crystal that really has none."], "caution": "Some of these results are doubtful; see the notes after them.", "values": {"electron_mass_mₑ": 2.0, "electron_masses_by_direction_mₑ": {"along b": 1.7, "along c": 2.0, "along a": 2.5}, "electron_density_of_states_mass_mₑ": 1.3, "effective_density_of_conduction_states_at_300_K_per_cm3": 3.5e+19, "conduction_bottom_at": "Γ", "distance_to_the_next_conduction_band_of_its_spin_eV": 0.09, "distance_to_the_conduction_bottom_of_the_other_spin_eV": 2.16, "hole_mass_mₑ": 3.9, "hole_masses_by_direction_mₑ": {"along b": 3.5, "along a": 4.0, "along c": 4.5}, "hole_density_of_states_mass_mₑ": 2.7, "effective_density_of_valence_states_at_300_K_per_cm3": 1.1e+20, "valence_top_at": "Γ", "distance_to_the_next_valence_band_of_its_spin_eV": 0.0, "distance_to_the_valence_top_of_the_other_spin_eV": 2.4}, "structure": {"cell": {"a": 9.476, "b": 9.482, "c": 9.443}, "sites": [["Mn", "4a", 0, 0, 0], ["Mn", "4b", 0, 0, 0.5], ["Mn", "8c", 0.0091, 0.2472, 0.2157], ["Mn", "8c", 0.2133, 0.0012, 0.7546], ["Mn", "8c", 0.243, 0.7145, 0.0075], ["O", "8c", 0.0781, 0.6261, 0.1491], ["O", "8c", 0.0859, 0.1281, 0.8592], ["O", "8c", 0.1207, 0.646, 0.4204], ["O", "8c", 0.1373, 0.1482, 0.5911], ["O", "8c", 0.1424, 0.5823, 0.8782], ["O", "8c", 0.1533, 0.0866, 0.1367]], "relaxed_in": "r²SCAN+U (U = 1.7 eV on Mn)", "starting_structure": "a measured one from the Crystallography Open Database"}, "ground_state": {"method": "r²SCAN+U", "program": "dft", "energy_above_hull_meV_per_atom": 0, "magnetic_order": "ferromagnetic"}, "notes_on_the_results": {"notes": ["The gap of these bands, 0.11 eV, is well under HSE06's, 1.55, but HSE06 can overstate the gaps of such compounds, so either may be the nearer.", "The real crystal may be a metal, without these band edges.", "The remaining notes are on the crystal's structure and ground state.", "The gap depends on the magnetic order: on the k-points of the final runs in r²SCAN+U, an order with opposed spins at +9.7 meV per Mn has a gap about 0.4 eV wider than the given order's."], "on_the_method": {"known_error": "We have no test on magnets or on bands as narrow as its holes', whose masses depend strongly on the functional and the U, and whose real carriers often hop as small polarons."}}, "run_times": {"this_property": ["r²SCAN+U single point with band energies, 11 runs (80 atoms, 54 k-points, spin-polarised): from 2.6 min (bands at 16 k-points) to 10 min (bands at 108 k-points) on 16 vCPUs (Intel Xeon), summing to 78 min.", "BoltzTraP2, band interpolation and Boltzmann transport (80 atoms, 16 bands, 395 irreducible k-points): 7 s on 4 vCPUs (AMD EPYC).", "Together these used 21 vCPU-hours."]}}